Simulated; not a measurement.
{"formula": "La3BeTiS7", "space_group": "P6_3", "property": "band gap", "method": {"name": "HSE06, without phonons or spin–orbit coupling", "program": "dft", "known_error": "In our tests on 44 magnetic insulators of 3d metals, HSE06 missed the measured gap, mostly an edge of absorption, by 0.7 eV on average, and was usually too wide."}, "notes": ["Whether the gap is direct is judged in the zone of the magnetic cell, which is twice as large as the crystal's primitive cell and folds its bands.", "HSE06 can hold up moments and open a false gap in a compound that is really a metal, as many with one d electron or a mixed valence are.", "The remaining notes are on the crystal's structure and ground state.", "r²SCAN can choose the wrong magnetic order, or give one to a crystal that really has none."], "caution": "The crystal's structure or ground state is in some doubt; see the notes after the results.", "values": {"band_gap_eV": 1.63, "gap_type": "direct", "least_direct_gap_eV": 1.63, "sizes_of_the_largest_moments_within_atomic_spheres_μB": {"Ti": 0.65}}, "structure": {"cell": {"a": 10.312, "c": 5.852}, "sites": [["La", "6c", 0.1368, 0.3916, 0], ["Be", "2b", "1/3", "2/3", 0.4119], ["Ti", "2a", 0, 0, 0.2741], ["S", "2b", "1/3", "2/3", 0.7673], ["S", "6c", 0.0771, 0.2232, 0.527], ["S", "6c", 0.115, 0.597, 0.2834]], "relaxed_in": "r²SCAN", "starting_structure": "a calculated one from the Materials Project"}, "ground_state": {"method": "r²SCAN", "program": "dft", "energy_above_hull_meV_per_atom": 33, "band_gap_eV": 0.25, "magnetic_order": "antiferromagnetic", "kind_of_order_is_decided_in_this_method": false}, "notes_on_the_results": {"notes": ["The remaining notes are on the crystal's structure and ground state.", "The magnetic order is undecided, since the states that were compared may fill their orbitals differently.", "In its magnetic order, a distortion shifts atoms by up to 0.01 Å, which is averaged out in the structure that is given.", "Calculated moments can open a gap as narrow as this crystal's in one that is really a metal, as r²SCAN's do in TaSe₂, though a real gap may also be wider."]}, "run_times": {"this_property": ["HSE06 single point with band energies, 5 runs (48 atoms, 6 k-points, spin-polarised): from 3.6 min (bands at 6 k-points) to 8.2 min (bands at 10 k-points) on 32 vCPUs (AMD EPYC), summing to 27 min."]}}